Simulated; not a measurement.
{"formula": "Sm2RuGe2", "space_group": "C2/m", "property": "magnetic ground state among collinear orders", "method": {"name": "r²SCAN", "program": "our DFT code", "known_error": "On metals with no moment on V to Ni or in an f shell in our tests, it told rightly whether a magnet has a net moment or is an antiferromagnet in 4 of 7, gave moments to 7 of 18 that have no magnetic order, and made weak magnets' moments several times too large. Its competing phases and elements may have used one too. Put on one zero, their energies agreed within 0.13 meV per atom in nine of ten, but about one magnetic run in fifty ended in another state."}, "notes": ["The moments are spins alone, and a site's is that within a sphere whose radius is about 0.4 of its atom's shortest bond.", "A label such as Sm2 counts that element's sites, in the structure's order.", "The polarisation is averaged over about 0.1 eV.", "Sm is calculated as trivalent, with its 4f electrons held in the core, so their moment and levels are left out. Its PAW file is pslibrary's, regenerated with an added f projector that was set by agreement with VASP."], "caution": "Some of these results are doubtful; see the notes after them.", "values": {"magnetic_order_without_4f_moments": "ferromagnetic", "kind_of_order_is_decided_in_this_method": false, "net_moment_without_4f_moments_μB_per_formula_unit": 0.29, "magnetisation_without_4f_moments_T": 0.031, "site_moments_without_4f_moments_μB": {"Sm2": 0.09}, "spin_polarisation_at_fermi_level_percent_without_4f_moments": 38, "list_of_orders": [{"order": "parallel spins", "energy_meV_per_magnetic_atom": 0}, {"order": "no moments", "energy_meV_per_magnetic_atom": 7.1}]}, "structure": {"cell": {"a": 11.024, "b": 4.314, "c": 10.427, "beta": 119.22}, "sites": [["Sm", "4i", 0.0018, 0, 0.1735], ["Sm", "4i", 0.1849, 0, 0.6082], ["Ru", "4i", 0.2731, 0, 0.1241], ["Ge", "4i", 0.3473, 0, 0.933], ["Ge", "4i", 0.4948, 0, 0.6273]], "relaxed_in": "r²SCAN", "starting_structure": "a measured one from the Crystallography Open Database"}, "ground_state": {"method": "r²SCAN", "program": "our DFT code", "energy_above_hull_meV_per_atom": 16}, "notes_on_the_results": {"notes": ["By their coarse meshes of k-points, the list's energies can be several meV off.", "Its only moments lie outside the 4f shells of Sm. The real crystal's order would be set by the 4f moments, which are left out.", "The magnetic order is undecided, since the lowest states are too close to rank with confidence. The values are for one of them. DFT often gives a metal weak moments, outside its 4f shells, that the real one lacks, so this one's may not be real.", "No state is clearly lower than this one, of those found from seven collinear starts. The list's distances and energies, per magnetic atom, are from rougher runs with fewer k-points, on the structure relaxed from parallel spins. With the two compared states relaxed and with the full k-points, the best other state lies 2.8 meV per magnetic atom higher. One rougher run, whose opposed spins are slight within the atomic spheres, ended 0.9 meV per magnetic atom below parallel spins, and isn't counted among the other states. The atoms that count as magnetic here are half of the Sm."]}}